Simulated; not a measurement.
{"material": "amorphous SiO₂/largely crystalline HfO₂ with an oxide layer of 75% Ag and 25% C", "family": "dipole layers between amorphous silica and largely crystalline hafnia", "design": {"dopant": "C", "codopant": "Ag", "share": 75}, "added_cations_1e14_per_cm2": {"Ag": 5.44, "C": 1.81}, "method": "Learned potentials made this structure. NEP89 quenched the two films, and PET-MAD relaxed them, and then, with every mass set to 25 u, melted the middle of the stack at 5000 K, held it at 3200 K for 4.5 ps, cooled it to 1400 K in 9 ps and then to 100 K, and relaxed it. r²SCAN at 500 eV (PAW, Γ point, dipole correction) then relaxed it for up to 12 steps, towards 0.12 eV/Å. Atoms tagged 0 stayed where the potentials put them, and those tagged 2 moved as one body. The undoped stacks' and crystalline oxides' values were calculated beforehand in the DFT code, with the same PAW files. A threshold shift is the vacuum step of a blank, which is the same stack with a layer of HfO₂, less this stack's. In trials with C alone, no chain of bonds joined the silica to the hafnia in 12 of 16 cells. The shift of such a cell is that of two separate faces with the oxide between them, and not of a bonded gate stack. About half of the carbon was free CO₂.", "check_against_measurements": "This method missed its check: for six elements, differences between mean shifts were 0.32 V off, where 0.25 was allowed and predicting no change gives 0.44. That supports a large change's direction, and not its size. The other quantities are unchecked. No measured shift was compared for Ag. No measured shift was compared for C.", "limits": "There is no silicon channel, gate metal or fixed charge, and the layer was put at the interface by hand. The potentials have no explicit long-range electrostatics. PET-MAD's energies favour large dipoles more than r²SCAN's do, so it probably exaggerates differences between layers. The slab's free faces can set its gap. The melt's height is fixed by an assumed volume for each oxide, which the added thickness mostly repeats.", "note": "This is one small glass. Its step scatters from glass to glass by 0.6 to 1.2 V, depending on the layer, so only the mean of many is a prediction. A state's shares are as the DFT code divides it among the atoms, and another division would give other shares.", "zero_of_the_shifts": "The blank only adds HfO₂ to HfO₂, which should shift nothing, yet its vacuum step lies 0.26 ± 0.05 V from that of the stack with no layer, for an unknown cause. So the zero of these shifts is unsure by about that much, and those from the blank were mostly more negative than the measured ones.", "threshold_shift_of_all_cells_V": {"mean": -0.906, "standard_error": 0.093, "cells": 125, "mean_from_the_stack_with_no_layer": -0.631}, "r2SCAN": {"vacuum_step_hafnia_less_silica_eV": -0.491, "slab_gap_eV": 2.823, "highest_filled_state_shares": {"O": 0.35, "Si": 0.02, "Hf": 0.0, "C": 0.0, "Ag": 0.63}, "lowest_empty_state_shares": {"O": 0.44, "Si": 0.04, "Hf": 0.03, "C": 0.02, "Ag": 0.46}, "threshold_shift_V": -0.516, "largest_force_left_eV_per_angstrom": 0.114, "dopants": {"Ag": {"effective_coordination_number": 3.22, "oxygen_bond_angstrom": 2.279, "share_of_its_oxygens_on_Si": 0.55, "share_of_its_oxygens_on_Hf": 0.5}, "C": {"effective_coordination_number": 2.33, "oxygen_bond_angstrom": 1.216, "share_of_its_oxygens_on_Si": 0.4, "share_of_its_oxygens_on_Hf": 0.0}}, "Si_O_Si_bridges": 42, "oxygens_on_one_Si": 12, "O_O_bonds": 0}, "structure_from_the_learned_potentials": {"cell_angstrom": [10.5, 10.5, 29.0], "elements": "O Si O Si O O O O O O Si O Si O O O O Si O Si O O O Si O O Si O O O O Si Si Si O O Si O Si O O O O O O O Si Si Si O Si O Si Si O Si O O O O Si O Si Si O O O O O O Si O O Hf O O Hf Hf Hf Hf O Hf O O Hf O Hf Hf Hf Hf O Hf O O O Hf O O Hf Hf O O O O O O O O O O O Hf Hf O O O O O Hf O Hf Hf O Hf Hf O O O Hf O O O O O O O Hf O O O O O O O O C Ag O O O O Ag Ag O C Ag O Ag Ag", "tags": "011100111010010010100100011001100000111000110001110100000111101111111011211212222112122221111221122112222122121211212221211211122221121111121211111111111111111", "positions_angstrom": [[3.092, 1.121, 7.642], [9.752, 9.372, 10.826], [5.474, 6.038, 9.419], [7.163, 8.474, 11.191], [2.183, 6.984, 5.851], [3.866, 6.94, 7.892], [1.335, 1.751, 9.993], [9.943, 8.527, 9.461], [2.821, 0.477, 11.86], [9.058, 6.115, 8.56], [3.483, 9.998, 10.642], [5.565, 9.463, 7.484], [1.804, 0.98, 8.608], [0.218, 6.237, 10.65], [3.583, 2.873, 5.828], [0.832, 9.074, 6.49], [9.139, 2.884, 10.748], [8.568, 6.41, 7.05], [2.382, 10.128, 9.409], [7.041, 9.083, 8.046], [3.903, 4.361, 8.125], [6.895, 3.566, 14.106], [1.005, 6.893, 8.163], [4.42, 4.039, 6.611], [9.868, 6.897, 6.161], [6.716, 6.928, 11.516], [9.269, 1.634, 11.802], [9.535, 0.22, 5.482], [8.294, 2.97, 8.111], [3.638, 4.54, 14.609], [3.797, 8.516, 11.07], [8.001, 0.454, 6.014], [0.483, 0.132, 6.216], [3.167, 1.306, 6.037], [6.786, 10.088, 5.276], [8.024, 4.979, 6.427], [6.594, 4.611, 15.302], [4.777, 0.448, 10.322], [6.02, 0.796, 11.278], [7.524, 7.674, 7.292], [7.779, 2.079, 5.836], [0.487, 0.898, 7.663], [7.073, 8.783, 9.609], [5.816, 1.584, 12.706], [7.997, 10.326, 7.544], [5.934, 3.531, 6.818], [3.774, 6.914, 6.247], [7.838, 3.02, 9.752], [1.332, 0.792, 11.404], [2.932, 6.621, 18.027], [7.532, 3.424, 6.76], [6.397, 6.109, 14.705], [3.947, 5.738, 8.998], [5.308, 9.598, 5.887], [4.627, 8.132, 5.536], [0.841, 7.464, 6.639], [4.285, 0.281, 5.47], [6.884, 1.788, 10.263], [9.056, 0.35, 10.803], [8.723, 8.465, 11.716], [0.793, 6.87, 15.484], [4.343, 5.45, 5.783], [10.311, 6.913, 9.284], [6.183, 5.595, 10.764], [7.198, 4.42, 10.329], [6.734, 1.293, 15.358], [0.676, 9.762, 11.465], [3.132, 5.484, 10.394], [0.956, 5.396, 16.214], [1.712, 0.873, 5.405], [6.905, 1.949, 13.882], [6.546, 9.827, 11.833], [3.819, 3.071, 21.717], [6.582, 8.466, 18.212], [2.883, 3.351, 17.848], [9.02, 8.317, 23.671], [1.635, 4.894, 18.092], [10.317, 3.066, 23.3], [2.405, 8.319, 22.199], [5.069, 3.067, 23.301], [6.54, 10.067, 21.909], [6.667, 1.212, 17.402], [6.595, 8.366, 16.195], [9.069, 6.566, 21.714], [9.072, 10.215, 19.609], [9.02, 1.319, 23.671], [10.316, 6.566, 23.299], [10.318, 10.066, 23.3], [7.654, 1.316, 22.196], [7.958, 7.009, 15.781], [2.947, 3.982, 12.007], [3.834, 9.958, 19.518], [4.95, 4.904, 11.691], [9.069, 10.065, 21.714], [3.771, 8.319, 23.675], [3.869, 3.1, 19.568], [7.933, 10.195, 17.923], [3.77, 4.823, 23.675], [2.404, 4.82, 22.2], [4.228, 6.509, 19.584], [5.889, 6.44, 18.202], [0.961, 4.817, 23.722], [3.77, 1.32, 23.674], [9.02, 4.818, 23.672], [1.292, 6.568, 21.911], [7.821, 1.312, 20.145], [9.07, 3.067, 21.713], [6.213, 8.316, 23.719], [7.965, 2.784, 17.886], [6.542, 3.066, 21.911], [8.122, 4.866, 19.766], [5.068, 10.066, 23.301], [9.192, 2.827, 19.549], [7.804, 8.345, 20.03], [6.212, 1.316, 23.722], [2.04, 7.072, 14.496], [1.291, 3.067, 21.912], [1.291, 10.069, 21.911], [7.655, 4.816, 22.196], [3.068, 1.297, 20.074], [2.404, 1.318, 22.2], [9.144, 6.77, 19.551], [5.122, 8.334, 19.676], [7.654, 8.317, 22.196], [1.448, 8.133, 18.416], [0.118, 3.712, 18.54], [2.48, 9.823, 18.072], [3.819, 10.068, 21.716], [5.068, 6.566, 23.3], [6.54, 6.566, 21.909], [3.82, 6.57, 21.715], [5.357, 10.304, 18.127], [10.313, 8.638, 19.477], [0.962, 8.317, 23.723], [0.32, 1.681, 12.326], [10.317, 1.18, 19.321], [6.524, 4.426, 18.265], [5.538, 2.511, 18.562], [5.208, 4.686, 19.801], [0.962, 1.316, 23.724], [0.715, 8.033, 16.592], [6.212, 4.816, 23.722], [2.594, 2.508, 14.993], [8.393, 7.225, 17.735], [2.664, 4.822, 20.033], [3.119, 3.519, 14.803], [0.771, 4.099, 10.914], [7.911, 4.995, 16.279], [5.622, 4.059, 16.449], [8.344, 1.632, 13.12], [2.673, 8.26, 20.123], [2.015, 1.355, 17.442], [2.804, 7.837, 12.747], [0.461, 6.304, 19.021], [3.666, 4.742, 11.407], [10.296, 6.595, 12.682], [9.769, 6.935, 14.771], [9.802, 3.706, 16.341], [4.274, 7.088, 15.284]]}, "structure_after_r2SCAN": {"cell_angstrom": [10.5, 10.5, 29.0], "elements": "O Si O Si O O O O O O Si O Si O O O O Si O Si O O O Si O O Si O O O O Si Si Si O O Si O Si O O O O O O O Si Si Si O Si O Si Si O Si O O O O Si O Si Si O O O O O O Si O O Hf O O Hf Hf Hf Hf O Hf O O Hf O Hf Hf Hf Hf O Hf O O O Hf O O Hf Hf O O O O O O O O O O O Hf Hf O O O O O Hf O Hf Hf O Hf Hf O O O Hf O O O O O O O Hf O O O O O O O O C Ag O O O O Ag Ag O C Ag O Ag Ag", "tags": "011100111010010010100100011001100000111000110001110100000111101111111011211212222112122221111221122112222122121211212221211211122221121111121211111111111111111", "positions_angstrom": [[3.092, 1.121, 7.642], [9.759, 9.353, 10.834], [5.49, 5.989, 9.395], [7.137, 8.509, 11.183], [2.183, 6.984, 5.851], [3.866, 6.94, 7.892], [1.382, 1.724, 10.003], [9.948, 8.48, 9.489], [2.876, 0.375, 11.806], [9.058, 6.115, 8.56], [3.558, 10.009, 10.522], [5.565, 9.463, 7.484], [1.804, 0.98, 8.608], [0.259, 6.122, 10.575], [3.583, 2.873, 5.828], [0.832, 9.074, 6.49], [9.218, 2.891, 10.675], [8.568, 6.41, 7.05], [2.376, 10.101, 9.362], [7.041, 9.083, 8.046], [3.903, 4.361, 8.125], [6.967, 3.681, 13.833], [1.005, 6.893, 8.163], [4.42, 4.039, 6.611], [9.868, 6.897, 6.161], [6.706, 6.955, 11.482], [9.342, 1.634, 11.713], [9.535, 0.22, 5.482], [8.294, 2.97, 8.111], [3.609, 3.989, 14.496], [4.021, 8.54, 10.832], [8.001, 0.454, 6.014], [0.483, 0.132, 6.216], [3.167, 1.306, 6.037], [6.786, 10.088, 5.276], [8.024, 4.979, 6.427], [6.739, 4.74, 15.033], [4.788, 0.544, 10.217], [6.021, 0.849, 11.207], [7.524, 7.674, 7.292], [7.779, 2.079, 5.836], [0.487, 0.898, 7.663], [7.096, 8.793, 9.598], [5.81, 1.658, 12.609], [7.997, 10.326, 7.544], [5.934, 3.531, 6.818], [3.774, 6.914, 6.247], [7.881, 3.046, 9.744], [1.376, 0.715, 11.399], [3.321, 6.683, 17.618], [7.532, 3.424, 6.76], [6.538, 6.236, 14.435], [3.947, 5.738, 8.998], [5.308, 9.598, 5.887], [4.627, 8.132, 5.536], [0.841, 7.464, 6.639], [4.285, 0.281, 5.47], [6.934, 1.809, 10.216], [9.128, 0.35, 10.717], [8.692, 8.51, 11.733], [1.048, 6.816, 15.133], [4.343, 5.45, 5.783], [10.316, 6.885, 9.275], [6.214, 5.599, 10.75], [7.26, 4.445, 10.333], [6.856, 1.432, 15.192], [0.692, 9.705, 11.476], [3.164, 5.474, 10.406], [1.166, 5.39, 15.933], [1.712, 0.873, 5.405], [6.95, 2.058, 13.716], [6.518, 9.879, 11.784], [4.222, 3.174, 21.355], [6.964, 8.585, 17.925], [3.189, 3.376, 17.527], [9.422, 8.42, 23.31], [2.007, 4.965, 17.769], [10.719, 3.169, 22.938], [2.808, 8.422, 21.837], [5.471, 3.17, 22.94], [6.943, 10.17, 21.548], [7.041, 1.306, 17.194], [6.993, 8.568, 15.912], [9.471, 6.669, 21.352], [9.481, 10.314, 19.258], [9.422, 1.422, 23.31], [10.719, 6.669, 22.938], [10.72, 10.169, 22.939], [8.056, 1.42, 21.834], [8.17, 7.104, 15.487], [3.062, 3.791, 11.847], [4.188, 10.057, 19.173], [4.992, 4.891, 11.679], [9.471, 10.168, 21.352], [4.173, 8.423, 23.313], [4.221, 3.196, 19.21], [8.343, 10.288, 17.598], [4.173, 4.926, 23.314], [2.807, 4.923, 21.838], [4.588, 6.628, 19.218], [6.261, 6.58, 17.861], [1.363, 4.92, 23.36], [4.173, 1.423, 23.312], [9.423, 4.921, 23.311], [1.694, 6.672, 21.549], [8.185, 1.409, 19.765], [9.473, 3.17, 21.352], [6.616, 8.419, 23.358], [8.325, 2.927, 17.534], [6.944, 3.169, 21.549], [8.479, 4.977, 19.442], [5.47, 10.169, 22.939], [9.516, 2.98, 19.216], [8.224, 8.456, 19.684], [6.615, 1.419, 23.361], [2.155, 6.738, 13.98], [1.694, 3.17, 21.551], [1.694, 10.172, 21.55], [8.057, 4.92, 21.834], [3.412, 1.395, 19.716], [2.806, 1.421, 21.838], [9.562, 6.873, 19.185], [5.495, 8.434, 19.365], [8.056, 8.42, 21.835], [1.872, 8.231, 17.975], [0.45, 3.875, 18.278], [2.887, 9.928, 17.696], [4.222, 10.171, 21.354], [5.47, 6.669, 22.938], [6.943, 6.669, 21.547], [4.222, 6.673, 21.354], [5.757, 10.416, 17.892], [10.704, 8.764, 18.984], [1.365, 8.42, 23.362], [0.372, 1.637, 12.295], [10.681, 1.328, 18.98], [6.864, 4.562, 17.933], [5.919, 2.637, 18.272], [5.549, 4.817, 19.446], [1.365, 1.419, 23.362], [1.217, 8.067, 16.118], [6.615, 4.919, 23.36], [2.102, 2.265, 14.874], [8.751, 7.255, 17.398], [3.027, 4.926, 19.678], [2.862, 3.132, 14.695], [0.893, 4.021, 10.813], [8.107, 5.063, 15.941], [5.768, 4.273, 16.208], [8.368, 1.662, 12.978], [3.039, 8.337, 19.74], [1.823, 1.459, 17.391], [3.024, 7.746, 12.445], [0.88, 6.439, 18.672], [3.737, 4.654, 11.352], [10.224, 6.404, 12.534], [9.986, 6.978, 14.542], [10.051, 3.703, 15.982], [4.31, 6.699, 14.813]]}, "run_times": ["melt and quench of 2 cells with the learned potential PET-MAD, 64 runs (159 atoms): 2,135 to 7,452 s each on 4 vCPUs (AMD EPYC, Intel Xeon).", "r²SCAN relaxation, 126 runs (159 atoms): 114 to 886 s each on 16 vCPUs (AMD EPYC, Intel Xeon).", "HSE06 single point, 4 runs (159 atoms): 567 to 666 s each on 16 vCPUs (AMD EPYC, Intel Xeon)."]}